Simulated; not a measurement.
{"material": "amorphous Si₈₉H₁₁ at 2.354 g/cm³", "family": "covalent amorphous films", "design": {"base": "Si", "second": "H", "second_percent": 11, "third": null, "third_percent": 0, "fourth": null, "fourth_percent": 0, "packing": 103}, "nominal_atomic_percent": {"H": 11.0, "Si": 89.0}, "method": "One cell of this glass, which learned potentials quenched from the melt and DFT then relaxed. One cell's values scatter about the glass's. Springs hindered gas molecules from forming while it was hot, and where there is Si they also hinder any O from bonding to C or H. The density is an input. So fast a quench leaves far more dangling bonds than a real film has, and the composition may really crystallise or unmix. VASP then calculated the cells in r²SCAN+rVV10 at one k-point, without spin. A cell counts as relaxed if no force is over 0.15 eV/Å. A learned potential proposes how the ions follow a strain or a field, and directions in which it slides are pinned. That can leave one cell's modulus a fifth too high. The moduli are Voigt's averages, an upper bound. Neighbours are counted within 0.4 Å of the sum of their covalent radii but not across four-membered rings, and their means are over the atoms other than hydrogen. The mean bond length averages each kind of bond's median, and leaves out bonds to hydrogen. The formation energy is from the elements' crystals and molecules, whose runs had their own cutoff and k-meshes, with no correction. The electrons' responses are plain r²SCAN's. The spectrum is of independent electrons on a finer mesh, with the empty bands raised by HSE06's shift. The index is at 633 nm, from ε∞ in a finite field, with that spectrum's dispersion. A defect's absorption can pull a cell's index below √ε∞.", "check_against_measurements": {"summary": "Against measurements on deposited films, at their measured densities, this method's mean error, and its root-mean-square error in a change, were: Young's modulus 15% high and 31% (9 cases, and 4 with no value); index 31% high and 76% (10 cases, and 7 with no value); dielectric constant κ 4% low and 23% (13 cases, and 1 with no value). Over amorphous materials of all sorts, they were 1% high and 2% for 50 bond lengths, and 1% high and 13% for 53 coordination numbers. The index did no better than predicting no change. No formation energy or thermal conductivity was compared.", "properties": {"Young's modulus": {"bar": "missed, with an error in a change of 31%, against a bar of 22% and 143% for predicting no change", "least_change_taken_as_resolved": "37%"}, "dielectric constant κ": {"bar": "missed, with an error in a change of 23%, against a bar of 15% and 40% for predicting no change", "least_change_taken_as_resolved": "27%"}, "mean bond length": {"bar": "missed, with an error in a change of 2.7% among films, against a bar of 2% and 22% for predicting no change", "least_change_taken_as_resolved": "4%"}, "mean coordination number": {"bar": "missed, with an error in a change of 13% (15% among films), against a bar of 10% and 69% for predicting no change", "least_change_taken_as_resolved": "17%"}}, "failed": {"refractive index": "an error in a change of 76%, against a bar of 3.5% and 18% for predicting no change"}}, "atoms_in_the_cell": {"H": 12, "Si": 97}, "density_g_per_cm3": 2.354, "youngs_modulus_gpa": 108.25, "mean_coordination": 4.021, "mean_bond_length_angstrom": 2.339, "formation_energy_ev_per_atom": 0.266, "pressure_gpa": 3.416, "bulk_modulus_gpa": 83.786, "shear_modulus_gpa": 42.131, "failures": [], "structure_from_the_learned_potential": {"cubic_cell_side_angstrom": 12.451, "positions_angstrom": {"H": [[9.359, 5.078, 2.736], [1.26, 5.9, 11.66], [11.024, 5.428, 4.456], [9.608, 9.523, 9.339], [5.797, 3.799, 7.743], [2.484, 9.821, 10.59], [0.829, 0.442, 11.968], [6.44, 4.227, 10.61], [9.95, 7.616, 3.17], [10.384, 8.375, 11.501], [1.457, 7.811, 10.222], [7.299, 2.014, 10.097]], "Si": [[2.55, 9.007, 7.579], [8.342, 10.269, 0.959], [1.535, 5.565, 2.487], [1.289, 7.374, 8.674], [8.451, 12.189, 6.447], [4.044, 11.123, 4.891], [1.407, 4.405, 11.625], [1.285, 3.655, 9.488], [12.443, 6.985, 1.41], [8.536, 2.02, 6.892], [5.497, 5.251, 4.467], [10.459, 10.329, 1.895], [4.41, 6.274, 9.023], [6.491, 3.411, 1.68], [10.089, 8.909, 8.054], [10.119, 1.065, 10.442], [4.036, 3.465, 5.106], [11.285, 0.573, 4.475], [12.029, 3.581, 0.342], [4.284, 0.081, 3.087], [3.678, 4.125, 12.087], [10.823, 6.38, 5.596], [3.583, 5.718, 1.287], [2.177, 4.643, 6.004], [4.147, 7.124, 4.944], [4.494, 7.766, 7.144], [6.597, 0.173, 3.158], [11.024, 5.681, 0.097], [3.338, 11.005, 8.522], [12.288, 10.896, 9.548], [7.951, 11.274, 4.412], [9.047, 3.229, 4.921], [0.696, 12.261, 3.318], [8.643, 2.853, 10.585], [4.971, 9.246, 1.614], [3.572, 7.839, 0.388], [6.078, 0.947, 10.175], [11.952, 3.396, 8.058], [11.658, 10.389, 7.376], [7.228, 3.902, 7.348], [11.133, 1.4, 0.09], [0.167, 3.645, 2.562], [1.063, 10.728, 1.55], [11.697, 11.539, 0.353], [7.611, 5.057, 5.383], [2.419, 1.718, 10.153], [4.683, 10.186, 10.261], [1.54, 12.449, 8.884], [7.322, 6.765, 1.061], [7.542, 12.434, 1.045], [6.769, 11.171, 9.909], [10.374, 11.21, 10.866], [4.009, 1.77, 6.847], [9.251, 1.451, 1.53], [10.396, 7.05, 10.796], [3.017, 11.871, 1.133], [4.712, 10.938, 0.005], [8.182, 7.726, 7.685], [4.695, 7.89, 10.749], [1.821, 11.596, 5.18], [1.919, 6.464, 4.573], [11.453, 7.187, 8.784], [6.987, 7.72, 11.342], [10.766, 12.352, 6.669], [11.25, 8.311, 2.903], [4.557, 2.416, 0.999], [7.284, 8.995, 4.558], [0.55, 2.965, 6.078], [3.543, 2.244, 3.131], [2.374, 5.346, 8.299], [8.293, 9.876, 11.145], [4.799, 12.007, 6.908], [0.923, 9.668, 6.069], [6.45, 9.001, 6.902], [2.054, 1.186, 12.437], [11.351, 2.906, 4.384], [8.298, 6.651, 9.799], [10.689, 5.281, 7.726], [8.616, 7.117, 5.503], [8.719, 4.572, 8.955], [1.347, 8.633, 0.551], [5.696, 5.487, 2.181], [7.742, 2.221, 3.264], [6.819, 11.141, 7.636], [4.842, 9.144, 3.974], [9.12, 5.344, 1.284], [8.354, 3.363, 0.366], [1.464, 1.776, 2.251], [7.163, 8.735, 2.171], [4.441, 2.253, 9.133], [10.502, 1.625, 8.205], [1.74, 0.98, 6.691], [0.061, 7.892, 4.887], [9.718, 12.08, 3.15], [5.634, 0.621, 12.394], [1.089, 9.344, 10.813], [5.02, 4.312, 10.149]]}}, "structure_relaxed_by_dft": {"cubic_cell_side_angstrom": 12.451, "positions_angstrom": {"H": [[9.283, 5.102, 2.744], [1.27, 5.943, 11.643], [11.095, 5.422, 4.442], [9.735, 9.634, 9.294], [5.834, 3.872, 7.846], [2.423, 9.976, 10.713], [0.807, 0.493, 11.944], [6.426, 4.246, 10.636], [9.932, 7.543, 3.188], [10.405, 8.416, 11.567], [1.543, 7.8, 10.305], [7.282, 2.011, 10.075]], "Si": [[2.564, 9.003, 7.614], [8.372, 10.213, 0.946], [1.531, 5.52, 2.502], [1.309, 7.408, 8.764], [8.429, 12.209, 6.405], [4.035, 11.134, 4.901], [1.385, 4.439, 11.616], [1.283, 3.664, 9.483], [0.006, 6.943, 1.414], [8.522, 2.035, 6.896], [5.523, 5.277, 4.464], [10.496, 10.224, 1.898], [4.396, 6.256, 9.015], [6.506, 3.402, 1.635], [10.107, 8.914, 8.035], [10.055, 1.03, 10.456], [4.036, 3.484, 5.11], [11.246, 0.564, 4.462], [12.0, 3.59, 0.304], [4.33, 0.079, 3.091], [3.655, 4.106, 12.077], [10.856, 6.36, 5.592], [3.568, 5.69, 1.289], [2.144, 4.638, 5.986], [4.148, 7.142, 4.944], [4.516, 7.767, 7.165], [6.652, 0.153, 3.094], [11.001, 5.695, 0.109], [3.32, 11.017, 8.539], [12.25, 10.931, 9.521], [7.928, 11.221, 4.392], [9.019, 3.226, 4.913], [0.661, 12.25, 3.312], [8.634, 2.883, 10.574], [4.989, 9.244, 1.623], [3.571, 7.836, 0.408], [6.059, 0.925, 10.203], [11.946, 3.377, 8.079], [11.67, 10.378, 7.335], [7.248, 3.932, 7.376], [11.176, 1.368, 0.066], [0.133, 3.63, 2.543], [1.041, 10.746, 1.525], [11.661, 11.479, 0.299], [7.643, 5.092, 5.405], [2.414, 1.728, 10.166], [4.688, 10.189, 10.252], [1.513, 0.021, 8.881], [7.284, 6.78, 1.021], [7.644, 12.411, 0.99], [6.772, 11.175, 9.884], [10.302, 11.144, 10.831], [4.001, 1.786, 6.855], [9.313, 1.453, 1.508], [10.396, 7.098, 10.835], [3.046, 11.856, 1.137], [4.736, 10.925, 12.451], [8.196, 7.745, 7.689], [4.639, 7.883, 10.736], [1.819, 11.623, 5.178], [1.924, 6.463, 4.574], [11.477, 7.21, 8.829], [6.934, 7.662, 11.301], [10.753, 12.353, 6.657], [11.238, 8.227, 2.913], [4.56, 2.403, 0.997], [7.217, 8.979, 4.572], [0.517, 2.954, 6.059], [3.54, 2.234, 3.138], [2.357, 5.35, 8.278], [8.225, 9.833, 11.154], [4.784, 12.013, 6.917], [0.959, 9.66, 6.057], [6.452, 9.008, 6.929], [2.054, 1.184, 12.45], [11.307, 2.901, 4.372], [8.314, 6.655, 9.786], [10.745, 5.303, 7.723], [8.669, 7.156, 5.497], [8.798, 4.579, 8.951], [1.343, 8.614, 0.571], [5.694, 5.474, 2.166], [7.793, 2.209, 3.198], [6.821, 11.155, 7.622], [4.847, 9.17, 3.983], [9.082, 5.376, 1.281], [8.385, 3.382, 0.341], [1.451, 1.775, 2.266], [7.197, 8.72, 2.19], [4.433, 2.242, 9.151], [10.478, 1.609, 8.229], [1.72, 0.997, 6.692], [0.076, 7.89, 4.883], [9.728, 11.988, 3.114], [5.677, 0.615, 12.425], [1.042, 9.413, 10.852], [5.01, 4.306, 10.155]]}}, "run_times": ["melt and quenches on learned NEPs in LAMMPS, and an anneal on PET-MAD-S 1.6, 6 runs (108 to 109 atoms): 4,333 to 5,182 s each on 4 vCPUs (AMD EPYC).", "r²SCAN+rVV10 relaxation in VASP, 6 runs (108 to 109 atoms): 299 to 768 s each on 16 vCPUs (AMD EPYC, Intel Xeon).", "r²SCAN response to a field in VASP, 2 runs (108 to 109 atoms): 1,296 to 2,215 s each on 16 vCPUs (AMD EPYC).", "r²SCAN+rVV10 force constants in VASP, 2 runs (108 to 109 atoms): 331 to 481 s each on 16 vCPUs (AMD EPYC).", "r²SCAN+rVV10 elastic constants in VASP, 6 runs (108 to 109 atoms): 518 to 802 s each on 16 vCPUs (AMD EPYC, Intel Xeon).", "HSE06 levels in VASP, 4 runs (108 to 109 atoms): 65 to 82 s each on 16 vCPUs (AMD EPYC, Intel Xeon).", "r²SCAN optical spectrum in VASP, 4 runs (108 to 109 atoms): 259 to 358 s each on 16 vCPUs (AMD EPYC, Intel Xeon).", "r²SCAN response to a field in VASP, with no result, 2 runs: 39 to 50 s each on 16 vCPUs (AMD EPYC)."]}